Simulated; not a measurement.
{"series": "O₂ molecules in amorphous In–Ga oxide (In:Ga = 3:1)", "what_changes": "the site", "about": "These values are gathered from the members' own records, and the series may have further members that aren't given here. A pair of members is compared in the methods that have both. The methods disagree on it if two put it in opposite orders, each by more than any stated margin, and it's otherwise too close to tell if one is within that margin. Signs are counted likewise. A percentage is null where the mean size is within the margin. Agreement between methods doesn't show that they're right.", "quantities": [{"quantity": "the barrier of the lowest hop found at charge 0 (O₂ moves to another place), in eV", "methods_and_checks": ["Plane-wave PAW DFT in our DFT code, in periodic amorphous cells of about 72 metal atoms that a learned potential quenched and r²SCAN relaxed. r²SCAN found the structures, and the hybrids are single points there. DD-PBE0 has 1/ε∞ of exact exchange, and HISS is a double range-separated hybrid. Each site is an O that was chosen beside its cell's widest void. \"HSE06, relaxed\" is no single point, but has each structure converged again in HSE06. At each charge DFT relaxed starting structures about the site. Where a first round of those gave a form of the wanted sort, with an even number of electrons, a learned potential proposed more. The lowest form of that sort was taken, which needn't be the lowest in the cell. Where hops were searched, it then settled, step by step, into any lower minimum that it reaches with its charge kept, either over less than 0.2 eV or, if that minimum is no hop away, by a way no higher than its lowest hop. The film wasn't annealed about it. The two added O stay bonded: as a molecule at 0, a superoxide at −1 and a peroxide at −2. Unlike other even forms, the molecule was relaxed with spin, as a triplet, and has to keep at least 1.4 of its spin of 2 on its own atoms. Two separate added O may lie lower, and so may the charge −4, as two oxide ions. The first starts lay within about 3.5 Å of the chosen O, and were followed wherever they relaxed to. No dispersion correction was added, which would lower a molecule's energy in the film. Its turning and rattling are treated as harmonic vibrations, which is crude in a wide void. A hop moves the defect by over 1.5 Å, or changes which anions are bonded to each other. It keeps its charge all the way, and in r²SCAN has a barrier back of at least 0.15 eV. Ways on which the charge leaves for a band weren't aimed at, and don't count. A hop may only cross the void that it's in, and leaving that can take several times as much, so the lowest doesn't show how mobile it is. It starts beside its cell's widest void, so the barriers to leaving that are probably higher than those between narrower places. Only the triplet's moves to other voids were aimed at, and at most sites only to those in which the molecule has at least 1.6 of its spin. That shuts out narrow voids, and any where it shares its spin with the film's O. A way counts if it keeps 1.4 at every minimum, though it may have less at a saddle. Splitting, or bonding to the film's O as a singlet, may be easier. A hop's barrier is r²SCAN's highest saddle over the start, with no zero-point energy or correction for images. Where it has several, those within 0.1 eV of that one were tested too, and some lower ones, as where its prefactor is large. Its rate adds the waiting time over any of them that lengthens the wait by a quarter or more in some method. An untested one may still be the slowest. A rate is along that one way, and counts no time in any minimum but the start. A hop's end may fall further. A single hop may be undone, so these aren't the activation energies of diffusion. A hop is a site's lowest of its sort in r²SCAN, even where the defect would sooner ionise. A site has no value where none of that sort was converged, and may have none where its search suggests a lower one, so those that have one needn't be typical. Nor has it one in a method in which the hop is shallow, with a filled level at its start or a counted saddle over the conduction edge or within 0.3 eV of it. Of a site's hops that end with the same sort of bonds among anions, only the lowest counts, and none does where a lower way was left unjoined. At 14 sites of seven such defects in two compositions, r²SCAN's search was repeated with about twice the starts and paths. Two, of F and Cl in an O's place, found lower starts and hadn't ended. Of the others' 14 lowest barriers, eight stayed within 0.05 eV, and six fell, by 3 to 23%, so a lower hop is often missed. Converged again in cells four times as large, in r²SCAN at the lower cutoff, 13 barriers moved by 0.06 eV (root mean square; 4% of their mean), and one of them by about 20%. Another, which moves 26 atoms, didn't converge there. At the same structures, 94 r²SCAN barriers, none of them O₂'s, differed in VASP by 0.05 eV (root mean square; 4% of their mean), and the oxide ion's by 9%. Against the RPA at the same structures, 131 barriers of F, Cl, N₂ and the oxide ion differed by 8% in r²SCAN, 4% in HSE06, 5% in DD-PBE0 and 14% in HISS (root mean squares, over their mean of 1.3 eV). These defects' prefactors weren't tested, and nor was the harmonic approximation. We know of no measured barrier or rate that is surely this defect's, so these values are unchecked."], "members": [{"member": "cell 1, site 112", "note": "With electrons at the conduction edge, in some method it may sooner change its charge.", "r²SCAN": 2.19, "HSE06": 2.49, "DD-PBE0": 2.5, "HISS": 2.84}, {"member": "cell 2, site 149", "note": "With electrons at the conduction edge, in some method it may sooner change its charge.", "r²SCAN": 1.12, "HSE06": 1.25, "DD-PBE0": 1.25, "HISS": 1.28, "HSE06, relaxed": 1.31}, {"member": "cell 4, site 83", "note": "With electrons at the conduction edge, in some method it may sooner change its charge.", "r²SCAN": 0.94, "HSE06": 0.98, "DD-PBE0": 0.98, "HISS": 1.02}, {"member": "cell 5, site 119", "note": "With electrons at the conduction edge, in some method it may sooner change its charge.", "r²SCAN": 0.4, "HSE06": 0.33, "DD-PBE0": 0.33, "HISS": 0.31, "HSE06, relaxed": 0.34}, {"member": "cell 6, site 107", "note": "With electrons at the conduction edge, in some method it may sooner change its charge.", "r²SCAN": 0.95, "HSE06": 0.8, "DD-PBE0": 0.79, "HISS": 0.72, "HSE06, relaxed": 0.86}], "agreement": {"margin": 0.05, "all methods": {"on_each_member's_sign": {"agree": 5, "disagree": 0}, "on_each_pair's_order": {"agree": 9, "disagree": 0, "too_close_to_tell": 1}}, "HSE06 against r²SCAN": {"on_each_member's_sign": {"agree": 5, "disagree": 0}, "on_each_pair's_order": {"agree": 9, "disagree": 0, "too_close_to_tell": 1}, "mean_difference": 0.05, "mean_absolute_difference_as_percent_of_the_mean_size": 12.3, "mean_absolute_difference_in_changes_between_members_as_percent_of_their_mean_size": 29.3}, "DD-PBE0 against r²SCAN": {"on_each_member's_sign": {"agree": 5, "disagree": 0}, "on_each_pair's_order": {"agree": 9, "disagree": 0, "too_close_to_tell": 1}, "mean_difference": 0.05, "mean_absolute_difference_as_percent_of_the_mean_size": 12.7, "mean_absolute_difference_in_changes_between_members_as_percent_of_their_mean_size": 30.3}, "HISS against r²SCAN": {"on_each_member's_sign": {"agree": 5, "disagree": 0}, "on_each_pair's_order": {"agree": 9, "disagree": 0, "too_close_to_tell": 1}, "mean_difference": 0.114, "mean_absolute_difference_as_percent_of_the_mean_size": 21.6, "mean_absolute_difference_in_changes_between_members_as_percent_of_their_mean_size": 53.5}, "HSE06, relaxed against r²SCAN": {"on_each_member's_sign": {"agree": 3, "disagree": 0}, "on_each_pair's_order": {"agree": 3, "disagree": 0}, "mean_difference": 0.0133, "mean_absolute_difference_as_percent_of_the_mean_size": 13.8, "mean_absolute_difference_in_changes_between_members_as_percent_of_their_mean_size": 38.9}}}, {"quantity": "the level (0/−2) from the conduction edge, in eV", "methods_and_checks": ["Plane-wave PAW DFT in our DFT code, in periodic amorphous cells of about 72 metal atoms that a learned potential quenched and r²SCAN relaxed. r²SCAN found the structures, and the hybrids are single points there. DD-PBE0 has 1/ε∞ of exact exchange, and HISS is a double range-separated hybrid. Each site is an O that was chosen beside its cell's widest void. \"HSE06, relaxed\" is no single point, but has each structure converged again in HSE06. At each charge DFT relaxed starting structures about the site. Where a first round of those gave a form of the wanted sort, with an even number of electrons, a learned potential proposed more. The lowest form of that sort was taken, which needn't be the lowest in the cell. Where hops were searched, it then settled, step by step, into any lower minimum that it reaches with its charge kept, either over less than 0.2 eV or, if that minimum is no hop away, by a way no higher than its lowest hop. The film wasn't annealed about it. The two added O stay bonded: as a molecule at 0, a superoxide at −1 and a peroxide at −2. Unlike other even forms, the molecule was relaxed with spin, as a triplet, and has to keep at least 1.4 of its spin of 2 on its own atoms. Two separate added O may lie lower, and so may the charge −4, as two oxide ions. The first starts lay within about 3.5 Å of the chosen O, and were followed wherever they relaxed to. No dispersion correction was added, which would lower a molecule's energy in the film. Its turning and rattling are treated as harmonic vibrations, which is crude in a wide void. A formation energy has the Fermi level at the same method's conduction edge, counts O from ½O₂ at rest, and has Kumagai and Oba's correction for a charge's images. A level (q/q′) is the Fermi level at which those charges' lowest forms tie. Unless they say otherwise, levels are counted from the same method's conduction edge in the perfect cell, with its atoms at rest, so a positive one is in the band. The valence edge is that cell's highest filled level, and a level under it means that the holes would rather be in the band. Two charges' forms may lie at different places, and what is calculated from both then includes the energy of that move. A site that has no such form, as one that traps nothing, has no value. At 30 sites of ten such defects in three compositions, r²SCAN's search was repeated with up to twice the starts and other random shakes. Of their 55 forms, 51 kept their energy within 0.05 eV. The other four differed by 0.3 to 0.5 eV (20 to 35% of r²SCAN's mean gap), two each way, so a search can miss a lower form. In cells four times as large, relaxed again in r²SCAN at the lower cutoff and with no new search, 55 formation energies moved by 0.13 eV, and 39 levels by 0.12 (root mean squares; both about 9% of that gap). Those of charged added O, of two holes and of two trapped electrons moved by up to 0.5. At the same structures, 16 r²SCAN levels differed in VASP by 0.04 eV, and 47 formation energies by 0.08 (root mean squares; 3 and 6% of that gap). From each method's conduction edge, 27 two-electron levels of added O, and of N, F or Cl in an O's place, lay on average 0.60 eV higher in r²SCAN than in the RPA with G₀W₀'s edge, and 0.42 higher in HSE06 (20 and 14% of G₀W₀'s gap). DD-PBE0's and HISS's differed from the RPA's by 2 and 4% of it (root mean squares). No energy or level of this defect in an amorphous film was compared with a measurement, so those and their trends with composition are unchecked. We found no sound measured energy of a peroxide of In, Ga or Zn. In crystals, the enthalpies of making Li₂O₂, SrO₂ and BaO₂ from their metals' oxides and O₂ were compared with measured ones, at 298 K and with r²SCAN's harmonic modes. HSE06's were too high by 0.29 eV for each added O (a root mean square; 49% of their size), which misses our bar of 0.2 eV, DD-PBE0's by 49%, HISS's by 41% and r²SCAN's by 27%. HSE06's changes between metals were off by 17% of the measured changes, within our bar of 50%. HSE06's gap of amorphous InGaZnO₄ is 21% under measured ones, and DD-PBE0's and HISS's are 8 to 9% over."], "members": [{"member": "cell 1, site 112", "note": "Its charges' forms lie 5.6 Å apart.", "r²SCAN": -0.09, "HSE06": -0.34, "DD-PBE0": -0.66, "HISS": -0.87}, {"member": "cell 2, site 149", "r²SCAN": -0.14, "HSE06": -0.36, "DD-PBE0": -0.69, "HISS": -0.93, "HSE06, relaxed": -0.37}, {"member": "cell 3, site 104", "note": "Its charges' forms lie 5.8 Å apart.", "r²SCAN": -0.14, "HSE06": -0.28, "DD-PBE0": -0.6, "HISS": -0.74, "HSE06, relaxed": -0.33}, {"member": "cell 4, site 83", "note": "Its charges' forms lie 2.6 Å apart.", "r²SCAN": -0.22, "HSE06": -0.35, "DD-PBE0": -0.67, "HISS": -0.79, "HSE06, relaxed": -0.37}, {"member": "cell 5, site 119", "note": "Its charges' forms lie 4.2 Å apart.", "r²SCAN": 0.07, "HSE06": -0.1, "DD-PBE0": -0.42, "HISS": -0.56, "HSE06, relaxed": -0.13}, {"member": "cell 6, site 107", "r²SCAN": -0.53, "HSE06": -0.81, "DD-PBE0": -1.15, "HISS": -1.4}, {"member": "cell 7, site 178", "r²SCAN": -0.16, "HSE06": -0.3, "DD-PBE0": -0.62, "HISS": -0.77, "HSE06, relaxed": -0.33}, {"member": "cell 8, site 117", "r²SCAN": -0.44, "HSE06": -0.63, "DD-PBE0": -0.96, "HISS": -1.13, "HSE06, relaxed": -0.66}], "agreement": {"margin": 0.05, "all methods": {"on_each_member's_sign": {"agree": 7, "disagree": 1}, "on_each_pair's_order": {"agree": 18, "disagree": 3, "too_close_to_tell": 7}}, "HSE06 against r²SCAN": {"on_each_member's_sign": {"agree": 7, "disagree": 1}, "on_each_pair's_order": {"agree": 19, "disagree": 0, "too_close_to_tell": 9}, "mean_difference": -0.19, "mean_absolute_difference_as_percent_of_the_mean_size": 84.9, "mean_absolute_difference_in_changes_between_members_as_percent_of_their_mean_size": 30.0}, "DD-PBE0 against r²SCAN": {"on_each_member's_sign": {"agree": 7, "disagree": 1}, "on_each_pair's_order": {"agree": 19, "disagree": 0, "too_close_to_tell": 9}, "mean_difference": -0.515, "mean_absolute_difference_as_percent_of_the_mean_size": 230.2, "mean_absolute_difference_in_changes_between_members_as_percent_of_their_mean_size": 32.9}, "HISS against r²SCAN": {"on_each_member's_sign": {"agree": 7, "disagree": 1}, "on_each_pair's_order": {"agree": 18, "disagree": 3, "too_close_to_tell": 7}, "mean_difference": -0.693, "mean_absolute_difference_as_percent_of_the_mean_size": 309.5, "mean_absolute_difference_in_changes_between_members_as_percent_of_their_mean_size": 58.3}, "HSE06, relaxed against r²SCAN": {"on_each_member's_sign": {"agree": 5, "disagree": 1}, "on_each_pair's_order": {"agree": 9, "disagree": 0, "too_close_to_tell": 6}, "mean_difference": -0.193, "mean_absolute_difference_as_percent_of_the_mean_size": 99.1, "mean_absolute_difference_in_changes_between_members_as_percent_of_their_mean_size": 19.9}}}, {"quantity": "the level (0/−1) from the conduction edge, in eV", "methods_and_checks": ["Plane-wave PAW DFT in our DFT code, in periodic amorphous cells of about 72 metal atoms that a learned potential quenched and r²SCAN relaxed. r²SCAN found the structures, and the hybrids are single points there. DD-PBE0 has 1/ε∞ of exact exchange, and HISS is a double range-separated hybrid. Each site is an O that was chosen beside its cell's widest void. \"HSE06, relaxed\" is no single point, but has each structure converged again in HSE06. At each charge DFT relaxed starting structures about the site. Where a first round of those gave a form of the wanted sort, with an even number of electrons, a learned potential proposed more. The lowest form of that sort was taken, which needn't be the lowest in the cell. Where hops were searched, it then settled, step by step, into any lower minimum that it reaches with its charge kept, either over less than 0.2 eV or, if that minimum is no hop away, by a way no higher than its lowest hop. The film wasn't annealed about it. The two added O stay bonded: as a molecule at 0, a superoxide at −1 and a peroxide at −2. Unlike other even forms, the molecule was relaxed with spin, as a triplet, and has to keep at least 1.4 of its spin of 2 on its own atoms. Two separate added O may lie lower, and so may the charge −4, as two oxide ions. The first starts lay within about 3.5 Å of the chosen O, and were followed wherever they relaxed to. No dispersion correction was added, which would lower a molecule's energy in the film. Its turning and rattling are treated as harmonic vibrations, which is crude in a wide void. A formation energy has the Fermi level at the same method's conduction edge, counts O from ½O₂ at rest, and has Kumagai and Oba's correction for a charge's images. A level (q/q′) is the Fermi level at which those charges' lowest forms tie. Unless they say otherwise, levels are counted from the same method's conduction edge in the perfect cell, with its atoms at rest, so a positive one is in the band. The valence edge is that cell's highest filled level, and a level under it means that the holes would rather be in the band. Two charges' forms may lie at different places, and what is calculated from both then includes the energy of that move. A site that has no such form, as one that traps nothing, has no value. At 30 sites of ten such defects in three compositions, r²SCAN's search was repeated with up to twice the starts and other random shakes. Of their 55 forms, 51 kept their energy within 0.05 eV. The other four differed by 0.3 to 0.5 eV (20 to 35% of r²SCAN's mean gap), two each way, so a search can miss a lower form. In cells four times as large, relaxed again in r²SCAN at the lower cutoff and with no new search, 55 formation energies moved by 0.13 eV, and 39 levels by 0.12 (root mean squares; both about 9% of that gap). Those of charged added O, of two holes and of two trapped electrons moved by up to 0.5. At the same structures, 16 r²SCAN levels differed in VASP by 0.04 eV, and 47 formation energies by 0.08 (root mean squares; 3 and 6% of that gap). From each method's conduction edge, 27 two-electron levels of added O, and of N, F or Cl in an O's place, lay on average 0.60 eV higher in r²SCAN than in the RPA with G₀W₀'s edge, and 0.42 higher in HSE06 (20 and 14% of G₀W₀'s gap). DD-PBE0's and HISS's differed from the RPA's by 2 and 4% of it (root mean squares). No energy or level of this defect in an amorphous film was compared with a measurement, so those and their trends with composition are unchecked. We found no sound measured energy of a peroxide of In, Ga or Zn. In crystals, the enthalpies of making Li₂O₂, SrO₂ and BaO₂ from their metals' oxides and O₂ were compared with measured ones, at 298 K and with r²SCAN's harmonic modes. HSE06's were too high by 0.29 eV for each added O (a root mean square; 49% of their size), which misses our bar of 0.2 eV, DD-PBE0's by 49%, HISS's by 41% and r²SCAN's by 27%. HSE06's changes between metals were off by 17% of the measured changes, within our bar of 50%. HSE06's gap of amorphous InGaZnO₄ is 21% under measured ones, and DD-PBE0's and HISS's are 8 to 9% over."], "members": [{"member": "cell 1, site 112", "r²SCAN": -0.15, "HSE06": -0.39, "DD-PBE0": -0.72, "HISS": -0.91}, {"member": "cell 2, site 149", "r²SCAN": -0.36, "HSE06": -0.62, "DD-PBE0": -0.95, "HISS": -1.24, "HSE06, relaxed": -0.61}, {"member": "cell 3, site 104", "note": "Its charges' forms lie 5.7 Å apart.", "r²SCAN": -0.1, "HSE06": -0.14, "DD-PBE0": -0.47, "HISS": -0.56, "HSE06, relaxed": -0.21}, {"member": "cell 4, site 83", "r²SCAN": -0.32, "HSE06": -0.51, "DD-PBE0": -0.84, "HISS": -1.03, "HSE06, relaxed": -0.56}, {"member": "cell 5, site 119", "note": "One of its forms is shallow in r²SCAN.", "r²SCAN": -0.05, "HSE06": -0.28, "DD-PBE0": -0.61, "HISS": -0.78, "HSE06, relaxed": -0.3}, {"member": "cell 6, site 107", "r²SCAN": -0.84, "HSE06": -1.34, "DD-PBE0": -1.7, "HISS": -2.21, "HSE06, relaxed": -1.3}, {"member": "cell 7, site 178", "r²SCAN": -0.2, "HSE06": -0.41, "DD-PBE0": -0.74, "HISS": -0.93, "HSE06, relaxed": -0.45}, {"member": "cell 8, site 117", "r²SCAN": -0.49, "HSE06": -0.75, "DD-PBE0": -1.08, "HISS": -1.3, "HSE06, relaxed": -0.76}], "agreement": {"margin": 0.05, "all methods": {"on_each_member's_sign": {"agree": 7, "disagree": 0, "too_close_to_tell": 1}, "on_each_pair's_order": {"agree": 24, "disagree": 0, "too_close_to_tell": 4}}, "HSE06 against r²SCAN": {"on_each_member's_sign": {"agree": 7, "disagree": 0, "too_close_to_tell": 1}, "on_each_pair's_order": {"agree": 24, "disagree": 0, "too_close_to_tell": 4}, "mean_difference": -0.241, "mean_absolute_difference_as_percent_of_the_mean_size": 76.9, "mean_absolute_difference_in_changes_between_members_as_percent_of_their_mean_size": 45.3}, "DD-PBE0 against r²SCAN": {"on_each_member's_sign": {"agree": 7, "disagree": 0, "too_close_to_tell": 1}, "on_each_pair's_order": {"agree": 24, "disagree": 0, "too_close_to_tell": 4}, "mean_difference": -0.575, "mean_absolute_difference_as_percent_of_the_mean_size": 183.3, "mean_absolute_difference_in_changes_between_members_as_percent_of_their_mean_size": 47.9}, "HISS against r²SCAN": {"on_each_member's_sign": {"agree": 7, "disagree": 0, "too_close_to_tell": 1}, "on_each_pair's_order": {"agree": 24, "disagree": 0, "too_close_to_tell": 4}, "mean_difference": -0.806, "mean_absolute_difference_as_percent_of_the_mean_size": 257.0, "mean_absolute_difference_in_changes_between_members_as_percent_of_their_mean_size": 91.0}, "HSE06, relaxed against r²SCAN": {"on_each_member's_sign": {"agree": 6, "disagree": 0, "too_close_to_tell": 1}, "on_each_pair's_order": {"agree": 19, "disagree": 0, "too_close_to_tell": 2}, "mean_difference": -0.261, "mean_absolute_difference_as_percent_of_the_mean_size": 77.5, "mean_absolute_difference_in_changes_between_members_as_percent_of_their_mean_size": 33.5}}}, {"quantity": "the level (−1/−2) from the conduction edge, in eV", "methods_and_checks": ["Plane-wave PAW DFT in our DFT code, in periodic amorphous cells of about 72 metal atoms that a learned potential quenched and r²SCAN relaxed. r²SCAN found the structures, and the hybrids are single points there. DD-PBE0 has 1/ε∞ of exact exchange, and HISS is a double range-separated hybrid. Each site is an O that was chosen beside its cell's widest void. \"HSE06, relaxed\" is no single point, but has each structure converged again in HSE06. At each charge DFT relaxed starting structures about the site. Where a first round of those gave a form of the wanted sort, with an even number of electrons, a learned potential proposed more. The lowest form of that sort was taken, which needn't be the lowest in the cell. Where hops were searched, it then settled, step by step, into any lower minimum that it reaches with its charge kept, either over less than 0.2 eV or, if that minimum is no hop away, by a way no higher than its lowest hop. The film wasn't annealed about it. The two added O stay bonded: as a molecule at 0, a superoxide at −1 and a peroxide at −2. Unlike other even forms, the molecule was relaxed with spin, as a triplet, and has to keep at least 1.4 of its spin of 2 on its own atoms. Two separate added O may lie lower, and so may the charge −4, as two oxide ions. The first starts lay within about 3.5 Å of the chosen O, and were followed wherever they relaxed to. No dispersion correction was added, which would lower a molecule's energy in the film. Its turning and rattling are treated as harmonic vibrations, which is crude in a wide void. A formation energy has the Fermi level at the same method's conduction edge, counts O from ½O₂ at rest, and has Kumagai and Oba's correction for a charge's images. A level (q/q′) is the Fermi level at which those charges' lowest forms tie. Unless they say otherwise, levels are counted from the same method's conduction edge in the perfect cell, with its atoms at rest, so a positive one is in the band. The valence edge is that cell's highest filled level, and a level under it means that the holes would rather be in the band. Two charges' forms may lie at different places, and what is calculated from both then includes the energy of that move. A site that has no such form, as one that traps nothing, has no value. At 30 sites of ten such defects in three compositions, r²SCAN's search was repeated with up to twice the starts and other random shakes. Of their 55 forms, 51 kept their energy within 0.05 eV. The other four differed by 0.3 to 0.5 eV (20 to 35% of r²SCAN's mean gap), two each way, so a search can miss a lower form. In cells four times as large, relaxed again in r²SCAN at the lower cutoff and with no new search, 55 formation energies moved by 0.13 eV, and 39 levels by 0.12 (root mean squares; both about 9% of that gap). Those of charged added O, of two holes and of two trapped electrons moved by up to 0.5. At the same structures, 16 r²SCAN levels differed in VASP by 0.04 eV, and 47 formation energies by 0.08 (root mean squares; 3 and 6% of that gap). From each method's conduction edge, 27 two-electron levels of added O, and of N, F or Cl in an O's place, lay on average 0.60 eV higher in r²SCAN than in the RPA with G₀W₀'s edge, and 0.42 higher in HSE06 (20 and 14% of G₀W₀'s gap). DD-PBE0's and HISS's differed from the RPA's by 2 and 4% of it (root mean squares). No energy or level of this defect in an amorphous film was compared with a measurement, so those and their trends with composition are unchecked. We found no sound measured energy of a peroxide of In, Ga or Zn. In crystals, the enthalpies of making Li₂O₂, SrO₂ and BaO₂ from their metals' oxides and O₂ were compared with measured ones, at 298 K and with r²SCAN's harmonic modes. HSE06's were too high by 0.29 eV for each added O (a root mean square; 49% of their size), which misses our bar of 0.2 eV, DD-PBE0's by 49%, HISS's by 41% and r²SCAN's by 27%. HSE06's changes between metals were off by 17% of the measured changes, within our bar of 50%. HSE06's gap of amorphous InGaZnO₄ is 21% under measured ones, and DD-PBE0's and HISS's are 8 to 9% over."], "members": [{"member": "cell 1, site 112", "note": "Its charges' forms lie 5.9 Å apart.", "r²SCAN": -0.03, "HSE06": -0.29, "DD-PBE0": -0.61, "HISS": -0.83, "HSE06, relaxed": -0.34}, {"member": "cell 2, site 149", "r²SCAN": 0.09, "HSE06": -0.1, "DD-PBE0": -0.42, "HISS": -0.62, "HSE06, relaxed": -0.13}, {"member": "cell 3, site 104", "r²SCAN": -0.18, "HSE06": -0.41, "DD-PBE0": -0.73, "HISS": -0.93, "HSE06, relaxed": -0.45}, {"member": "cell 4, site 83", "r²SCAN": -0.13, "HSE06": -0.19, "DD-PBE0": -0.51, "HISS": -0.56, "HSE06, relaxed": -0.19}, {"member": "cell 5, site 119", "note": "Its charges' forms lie 4.5 Å apart. One of its forms is shallow in r²SCAN.", "r²SCAN": 0.19, "HSE06": 0.07, "DD-PBE0": -0.24, "HISS": -0.33, "HSE06, relaxed": 0.04}, {"member": "cell 6, site 107", "r²SCAN": -0.23, "HSE06": -0.28, "DD-PBE0": -0.6, "HISS": -0.59}, {"member": "cell 7, site 178", "r²SCAN": -0.12, "HSE06": -0.18, "DD-PBE0": -0.5, "HISS": -0.6, "HSE06, relaxed": -0.22}, {"member": "cell 8, site 117", "r²SCAN": -0.4, "HSE06": -0.51, "DD-PBE0": -0.84, "HISS": -0.95, "HSE06, relaxed": -0.55}], "agreement": {"margin": 0.05, "all methods": {"on_each_member's_sign": {"agree": 5, "disagree": 2, "too_close_to_tell": 1}, "on_each_pair's_order": {"agree": 16, "disagree": 4, "too_close_to_tell": 8}}, "HSE06 against r²SCAN": {"on_each_member's_sign": {"agree": 6, "disagree": 1, "too_close_to_tell": 1}, "on_each_pair's_order": {"agree": 22, "disagree": 2, "too_close_to_tell": 4}, "mean_difference": -0.135, "mean_absolute_difference_as_percent_of_the_mean_size": 78.8, "mean_absolute_difference_in_changes_between_members_as_percent_of_their_mean_size": 43.9}, "DD-PBE0 against r²SCAN": {"on_each_member's_sign": {"agree": 5, "disagree": 2, "too_close_to_tell": 1}, "on_each_pair's_order": {"agree": 22, "disagree": 2, "too_close_to_tell": 4}, "mean_difference": -0.455, "mean_absolute_difference_as_percent_of_the_mean_size": 265.7, "mean_absolute_difference_in_changes_between_members_as_percent_of_their_mean_size": 43.9}, "HISS against r²SCAN": {"on_each_member's_sign": {"agree": 5, "disagree": 2, "too_close_to_tell": 1}, "on_each_pair's_order": {"agree": 16, "disagree": 4, "too_close_to_tell": 8}, "mean_difference": -0.575, "mean_absolute_difference_as_percent_of_the_mean_size": 335.8, "mean_absolute_difference_in_changes_between_members_as_percent_of_their_mean_size": 87.2}, "HSE06, relaxed against r²SCAN": {"on_each_member's_sign": {"agree": 4, "disagree": 1, "too_close_to_tell": 2}, "on_each_pair's_order": {"agree": 17, "disagree": 2, "too_close_to_tell": 2}, "mean_difference": -0.18, "mean_absolute_difference_as_percent_of_the_mean_size": 110.5, "mean_absolute_difference_in_changes_between_members_as_percent_of_their_mean_size": 48.1}}}, {"quantity": "the correlation energy U, which is the second electron's level less the first's, in eV", "methods_and_checks": ["Plane-wave PAW DFT in our DFT code, in periodic amorphous cells of about 72 metal atoms that a learned potential quenched and r²SCAN relaxed. r²SCAN found the structures, and the hybrids are single points there. DD-PBE0 has 1/ε∞ of exact exchange, and HISS is a double range-separated hybrid. Each site is an O that was chosen beside its cell's widest void. \"HSE06, relaxed\" is no single point, but has each structure converged again in HSE06. At each charge DFT relaxed starting structures about the site. Where a first round of those gave a form of the wanted sort, with an even number of electrons, a learned potential proposed more. The lowest form of that sort was taken, which needn't be the lowest in the cell. Where hops were searched, it then settled, step by step, into any lower minimum that it reaches with its charge kept, either over less than 0.2 eV or, if that minimum is no hop away, by a way no higher than its lowest hop. The film wasn't annealed about it. The two added O stay bonded: as a molecule at 0, a superoxide at −1 and a peroxide at −2. Unlike other even forms, the molecule was relaxed with spin, as a triplet, and has to keep at least 1.4 of its spin of 2 on its own atoms. Two separate added O may lie lower, and so may the charge −4, as two oxide ions. The first starts lay within about 3.5 Å of the chosen O, and were followed wherever they relaxed to. No dispersion correction was added, which would lower a molecule's energy in the film. Its turning and rattling are treated as harmonic vibrations, which is crude in a wide void. A formation energy has the Fermi level at the same method's conduction edge, counts O from ½O₂ at rest, and has Kumagai and Oba's correction for a charge's images. A level (q/q′) is the Fermi level at which those charges' lowest forms tie. Unless they say otherwise, levels are counted from the same method's conduction edge in the perfect cell, with its atoms at rest, so a positive one is in the band. The valence edge is that cell's highest filled level, and a level under it means that the holes would rather be in the band. Two charges' forms may lie at different places, and what is calculated from both then includes the energy of that move. A site that has no such form, as one that traps nothing, has no value. At 30 sites of ten such defects in three compositions, r²SCAN's search was repeated with up to twice the starts and other random shakes. Of their 55 forms, 51 kept their energy within 0.05 eV. The other four differed by 0.3 to 0.5 eV (20 to 35% of r²SCAN's mean gap), two each way, so a search can miss a lower form. In cells four times as large, relaxed again in r²SCAN at the lower cutoff and with no new search, 55 formation energies moved by 0.13 eV, and 39 levels by 0.12 (root mean squares; both about 9% of that gap). Those of charged added O, of two holes and of two trapped electrons moved by up to 0.5. At the same structures, 16 r²SCAN levels differed in VASP by 0.04 eV, and 47 formation energies by 0.08 (root mean squares; 3 and 6% of that gap). From each method's conduction edge, 27 two-electron levels of added O, and of N, F or Cl in an O's place, lay on average 0.60 eV higher in r²SCAN than in the RPA with G₀W₀'s edge, and 0.42 higher in HSE06 (20 and 14% of G₀W₀'s gap). DD-PBE0's and HISS's differed from the RPA's by 2 and 4% of it (root mean squares). No energy or level of this defect in an amorphous film was compared with a measurement, so those and their trends with composition are unchecked. We found no sound measured energy of a peroxide of In, Ga or Zn. In crystals, the enthalpies of making Li₂O₂, SrO₂ and BaO₂ from their metals' oxides and O₂ were compared with measured ones, at 298 K and with r²SCAN's harmonic modes. HSE06's were too high by 0.29 eV for each added O (a root mean square; 49% of their size), which misses our bar of 0.2 eV, DD-PBE0's by 49%, HISS's by 41% and r²SCAN's by 27%. HSE06's changes between metals were off by 17% of the measured changes, within our bar of 50%. HSE06's gap of amorphous InGaZnO₄ is 21% under measured ones, and DD-PBE0's and HISS's are 8 to 9% over."], "members": [{"member": "cell 1, site 112", "note": "Its charges' forms lie up to 5.9 Å apart.", "r²SCAN": 0.12, "HSE06": 0.1, "DD-PBE0": 0.11, "HISS": 0.08}, {"member": "cell 2, site 149", "r²SCAN": 0.45, "HSE06": 0.52, "DD-PBE0": 0.53, "HISS": 0.61, "HSE06, relaxed": 0.49}, {"member": "cell 3, site 104", "note": "Its charges' forms lie up to 5.8 Å apart.", "r²SCAN": -0.08, "HSE06": -0.27, "DD-PBE0": -0.26, "HISS": -0.36, "HSE06, relaxed": -0.24}, {"member": "cell 4, site 83", "note": "Its charges' forms lie up to 2.6 Å apart.", "r²SCAN": 0.18, "HSE06": 0.33, "DD-PBE0": 0.33, "HISS": 0.47, "HSE06, relaxed": 0.37}, {"member": "cell 5, site 119", "note": "Its charges' forms lie up to 4.5 Å apart. One of its forms is shallow in r²SCAN.", "r²SCAN": 0.24, "HSE06": 0.35, "DD-PBE0": 0.36, "HISS": 0.45, "HSE06, relaxed": 0.34}, {"member": "cell 6, site 107", "r²SCAN": 0.61, "HSE06": 1.06, "DD-PBE0": 1.1, "HISS": 1.63}, {"member": "cell 7, site 178", "r²SCAN": 0.08, "HSE06": 0.23, "DD-PBE0": 0.23, "HISS": 0.34, "HSE06, relaxed": 0.22}, {"member": "cell 8, site 117", "r²SCAN": 0.08, "HSE06": 0.24, "DD-PBE0": 0.24, "HISS": 0.35, "HSE06, relaxed": 0.22}], "agreement": {"margin": 0.05, "all methods": {"on_each_member's_sign": {"agree": 8, "disagree": 0}, "on_each_pair's_order": {"agree": 24, "disagree": 0, "too_close_to_tell": 4}}, "HSE06 against r²SCAN": {"on_each_member's_sign": {"agree": 8, "disagree": 0}, "on_each_pair's_order": {"agree": 24, "disagree": 0, "too_close_to_tell": 4}, "mean_difference": 0.11, "mean_absolute_difference_as_percent_of_the_mean_size": 70.7, "mean_absolute_difference_in_changes_between_members_as_percent_of_their_mean_size": 78.4}, "DD-PBE0 against r²SCAN": {"on_each_member's_sign": {"agree": 8, "disagree": 0}, "on_each_pair's_order": {"agree": 24, "disagree": 0, "too_close_to_tell": 4}, "mean_difference": 0.12, "mean_absolute_difference_as_percent_of_the_mean_size": 72.8, "mean_absolute_difference_in_changes_between_members_as_percent_of_their_mean_size": 80.1}, "HISS against r²SCAN": {"on_each_member's_sign": {"agree": 8, "disagree": 0}, "on_each_pair's_order": {"agree": 24, "disagree": 0, "too_close_to_tell": 4}, "mean_difference": 0.236, "mean_absolute_difference_as_percent_of_the_mean_size": 137.5, "mean_absolute_difference_in_changes_between_members_as_percent_of_their_mean_size": 154.2}, "HSE06, relaxed against r²SCAN": {"on_each_member's_sign": {"agree": 6, "disagree": 0}, "on_each_pair's_order": {"agree": 13, "disagree": 0, "too_close_to_tell": 2}, "mean_difference": 0.075, "mean_absolute_difference_as_percent_of_the_mean_size": 69.4, "mean_absolute_difference_in_changes_between_members_as_percent_of_their_mean_size": 64.7}}}, {"quantity": "the formation energy at charge 0, in eV", "methods_and_checks": ["Plane-wave PAW DFT in our DFT code, in periodic amorphous cells of about 72 metal atoms that a learned potential quenched and r²SCAN relaxed. r²SCAN found the structures, and the hybrids are single points there. DD-PBE0 has 1/ε∞ of exact exchange, and HISS is a double range-separated hybrid. Each site is an O that was chosen beside its cell's widest void. \"HSE06, relaxed\" is no single point, but has each structure converged again in HSE06. At each charge DFT relaxed starting structures about the site. Where a first round of those gave a form of the wanted sort, with an even number of electrons, a learned potential proposed more. The lowest form of that sort was taken, which needn't be the lowest in the cell. Where hops were searched, it then settled, step by step, into any lower minimum that it reaches with its charge kept, either over less than 0.2 eV or, if that minimum is no hop away, by a way no higher than its lowest hop. The film wasn't annealed about it. The two added O stay bonded: as a molecule at 0, a superoxide at −1 and a peroxide at −2. Unlike other even forms, the molecule was relaxed with spin, as a triplet, and has to keep at least 1.4 of its spin of 2 on its own atoms. Two separate added O may lie lower, and so may the charge −4, as two oxide ions. The first starts lay within about 3.5 Å of the chosen O, and were followed wherever they relaxed to. No dispersion correction was added, which would lower a molecule's energy in the film. Its turning and rattling are treated as harmonic vibrations, which is crude in a wide void. A formation energy has the Fermi level at the same method's conduction edge, counts O from ½O₂ at rest, and has Kumagai and Oba's correction for a charge's images. A level (q/q′) is the Fermi level at which those charges' lowest forms tie. Unless they say otherwise, levels are counted from the same method's conduction edge in the perfect cell, with its atoms at rest, so a positive one is in the band. The valence edge is that cell's highest filled level, and a level under it means that the holes would rather be in the band. Two charges' forms may lie at different places, and what is calculated from both then includes the energy of that move. A site that has no such form, as one that traps nothing, has no value. At 30 sites of ten such defects in three compositions, r²SCAN's search was repeated with up to twice the starts and other random shakes. Of their 55 forms, 51 kept their energy within 0.05 eV. The other four differed by 0.3 to 0.5 eV (20 to 35% of r²SCAN's mean gap), two each way, so a search can miss a lower form. In cells four times as large, relaxed again in r²SCAN at the lower cutoff and with no new search, 55 formation energies moved by 0.13 eV, and 39 levels by 0.12 (root mean squares; both about 9% of that gap). Those of charged added O, of two holes and of two trapped electrons moved by up to 0.5. At the same structures, 16 r²SCAN levels differed in VASP by 0.04 eV, and 47 formation energies by 0.08 (root mean squares; 3 and 6% of that gap). From each method's conduction edge, 27 two-electron levels of added O, and of N, F or Cl in an O's place, lay on average 0.60 eV higher in r²SCAN than in the RPA with G₀W₀'s edge, and 0.42 higher in HSE06 (20 and 14% of G₀W₀'s gap). DD-PBE0's and HISS's differed from the RPA's by 2 and 4% of it (root mean squares). No energy or level of this defect in an amorphous film was compared with a measurement, so those and their trends with composition are unchecked. We found no sound measured energy of a peroxide of In, Ga or Zn. In crystals, the enthalpies of making Li₂O₂, SrO₂ and BaO₂ from their metals' oxides and O₂ were compared with measured ones, at 298 K and with r²SCAN's harmonic modes. HSE06's were too high by 0.29 eV for each added O (a root mean square; 49% of their size), which misses our bar of 0.2 eV, DD-PBE0's by 49%, HISS's by 41% and r²SCAN's by 27%. HSE06's changes between metals were off by 17% of the measured changes, within our bar of 50%. HSE06's gap of amorphous InGaZnO₄ is 21% under measured ones, and DD-PBE0's and HISS's are 8 to 9% over."], "members": [{"member": "cell 1, site 112", "r²SCAN": 0.9, "HSE06": 1.42, "DD-PBE0": 1.4, "HISS": 1.37}, {"member": "cell 2, site 149", "r²SCAN": 0.8, "HSE06": 1.25, "DD-PBE0": 1.24, "HISS": 1.22, "HSE06, relaxed": 1.19}, {"member": "cell 3, site 104", "r²SCAN": 0.93, "HSE06": 1.33, "DD-PBE0": 1.32, "HISS": 1.22, "HSE06, relaxed": 1.32}, {"member": "cell 4, site 83", "r²SCAN": 1.23, "HSE06": 1.73, "DD-PBE0": 1.71, "HISS": 1.67, "HSE06, relaxed": 1.71}, {"member": "cell 5, site 119", "r²SCAN": 0.7, "HSE06": 1.19, "DD-PBE0": 1.18, "HISS": 1.12, "HSE06, relaxed": 1.18}, {"member": "cell 6, site 107", "r²SCAN": 1.07, "HSE06": 1.7, "DD-PBE0": 1.7, "HISS": 1.7, "HSE06, relaxed": 1.61}, {"member": "cell 7, site 178", "r²SCAN": 1.19, "HSE06": 1.63, "DD-PBE0": 1.61, "HISS": 1.51, "HSE06, relaxed": 1.62}, {"member": "cell 8, site 117", "r²SCAN": 1.23, "HSE06": 1.72, "DD-PBE0": 1.7, "HISS": 1.61, "HSE06, relaxed": 1.68}], "agreement": {"margin": 0.05, "all methods": {"on_each_member's_sign": {"agree": 8, "disagree": 0}, "on_each_pair's_order": {"agree": 19, "disagree": 2, "too_close_to_tell": 7}}, "HSE06 against r²SCAN": {"on_each_member's_sign": {"agree": 8, "disagree": 0}, "on_each_pair's_order": {"agree": 21, "disagree": 1, "too_close_to_tell": 6}, "mean_difference": 0.49, "mean_absolute_difference_as_percent_of_the_mean_size": 48.7, "mean_absolute_difference_in_changes_between_members_as_percent_of_their_mean_size": 31.4}, "DD-PBE0 against r²SCAN": {"on_each_member's_sign": {"agree": 8, "disagree": 0}, "on_each_pair's_order": {"agree": 21, "disagree": 1, "too_close_to_tell": 6}, "mean_difference": 0.476, "mean_absolute_difference_as_percent_of_the_mean_size": 47.3, "mean_absolute_difference_in_changes_between_members_as_percent_of_their_mean_size": 32.2}, "HISS against r²SCAN": {"on_each_member's_sign": {"agree": 8, "disagree": 0}, "on_each_pair's_order": {"agree": 20, "disagree": 2, "too_close_to_tell": 6}, "mean_difference": 0.421, "mean_absolute_difference_as_percent_of_the_mean_size": 41.9, "mean_absolute_difference_in_changes_between_members_as_percent_of_their_mean_size": 48.2}, "HSE06, relaxed against r²SCAN": {"on_each_member's_sign": {"agree": 7, "disagree": 0}, "on_each_pair's_order": {"agree": 16, "disagree": 0, "too_close_to_tell": 5}, "mean_difference": 0.451, "mean_absolute_difference_as_percent_of_the_mean_size": 44.2, "mean_absolute_difference_in_changes_between_members_as_percent_of_their_mean_size": 25.1}}}, {"quantity": "the formation energy at charge −1, in eV", "methods_and_checks": ["Plane-wave PAW DFT in our DFT code, in periodic amorphous cells of about 72 metal atoms that a learned potential quenched and r²SCAN relaxed. r²SCAN found the structures, and the hybrids are single points there. DD-PBE0 has 1/ε∞ of exact exchange, and HISS is a double range-separated hybrid. Each site is an O that was chosen beside its cell's widest void. \"HSE06, relaxed\" is no single point, but has each structure converged again in HSE06. At each charge DFT relaxed starting structures about the site. Where a first round of those gave a form of the wanted sort, with an even number of electrons, a learned potential proposed more. The lowest form of that sort was taken, which needn't be the lowest in the cell. Where hops were searched, it then settled, step by step, into any lower minimum that it reaches with its charge kept, either over less than 0.2 eV or, if that minimum is no hop away, by a way no higher than its lowest hop. The film wasn't annealed about it. The two added O stay bonded: as a molecule at 0, a superoxide at −1 and a peroxide at −2. Unlike other even forms, the molecule was relaxed with spin, as a triplet, and has to keep at least 1.4 of its spin of 2 on its own atoms. Two separate added O may lie lower, and so may the charge −4, as two oxide ions. The first starts lay within about 3.5 Å of the chosen O, and were followed wherever they relaxed to. No dispersion correction was added, which would lower a molecule's energy in the film. Its turning and rattling are treated as harmonic vibrations, which is crude in a wide void. A formation energy has the Fermi level at the same method's conduction edge, counts O from ½O₂ at rest, and has Kumagai and Oba's correction for a charge's images. A level (q/q′) is the Fermi level at which those charges' lowest forms tie. Unless they say otherwise, levels are counted from the same method's conduction edge in the perfect cell, with its atoms at rest, so a positive one is in the band. The valence edge is that cell's highest filled level, and a level under it means that the holes would rather be in the band. Two charges' forms may lie at different places, and what is calculated from both then includes the energy of that move. A site that has no such form, as one that traps nothing, has no value. At 30 sites of ten such defects in three compositions, r²SCAN's search was repeated with up to twice the starts and other random shakes. Of their 55 forms, 51 kept their energy within 0.05 eV. The other four differed by 0.3 to 0.5 eV (20 to 35% of r²SCAN's mean gap), two each way, so a search can miss a lower form. In cells four times as large, relaxed again in r²SCAN at the lower cutoff and with no new search, 55 formation energies moved by 0.13 eV, and 39 levels by 0.12 (root mean squares; both about 9% of that gap). Those of charged added O, of two holes and of two trapped electrons moved by up to 0.5. At the same structures, 16 r²SCAN levels differed in VASP by 0.04 eV, and 47 formation energies by 0.08 (root mean squares; 3 and 6% of that gap). From each method's conduction edge, 27 two-electron levels of added O, and of N, F or Cl in an O's place, lay on average 0.60 eV higher in r²SCAN than in the RPA with G₀W₀'s edge, and 0.42 higher in HSE06 (20 and 14% of G₀W₀'s gap). DD-PBE0's and HISS's differed from the RPA's by 2 and 4% of it (root mean squares). No energy or level of this defect in an amorphous film was compared with a measurement, so those and their trends with composition are unchecked. We found no sound measured energy of a peroxide of In, Ga or Zn. In crystals, the enthalpies of making Li₂O₂, SrO₂ and BaO₂ from their metals' oxides and O₂ were compared with measured ones, at 298 K and with r²SCAN's harmonic modes. HSE06's were too high by 0.29 eV for each added O (a root mean square; 49% of their size), which misses our bar of 0.2 eV, DD-PBE0's by 49%, HISS's by 41% and r²SCAN's by 27%. HSE06's changes between metals were off by 17% of the measured changes, within our bar of 50%. HSE06's gap of amorphous InGaZnO₄ is 21% under measured ones, and DD-PBE0's and HISS's are 8 to 9% over."], "members": [{"member": "cell 1, site 112", "r²SCAN": 0.75, "HSE06": 1.03, "DD-PBE0": 0.69, "HISS": 0.47, "HSE06, relaxed": 0.99}, {"member": "cell 2, site 149", "r²SCAN": 0.43, "HSE06": 0.63, "DD-PBE0": 0.29, "HISS": -0.02, "HSE06, relaxed": 0.58}, {"member": "cell 3, site 104", "r²SCAN": 0.83, "HSE06": 1.19, "DD-PBE0": 0.84, "HISS": 0.65, "HSE06, relaxed": 1.11}, {"member": "cell 4, site 83", "r²SCAN": 0.91, "HSE06": 1.22, "DD-PBE0": 0.87, "HISS": 0.64, "HSE06, relaxed": 1.15}, {"member": "cell 5, site 119", "note": "One of its forms is shallow in r²SCAN.", "r²SCAN": 0.65, "HSE06": 0.92, "DD-PBE0": 0.57, "HISS": 0.34, "HSE06, relaxed": 0.88}, {"member": "cell 6, site 107", "r²SCAN": 0.23, "HSE06": 0.36, "DD-PBE0": 0.0, "HISS": -0.51, "HSE06, relaxed": 0.31}, {"member": "cell 7, site 178", "r²SCAN": 0.99, "HSE06": 1.23, "DD-PBE0": 0.88, "HISS": 0.57, "HSE06, relaxed": 1.17}, {"member": "cell 8, site 117", "r²SCAN": 0.74, "HSE06": 0.96, "DD-PBE0": 0.62, "HISS": 0.31, "HSE06, relaxed": 0.92}], "agreement": {"margin": 0.05, "all methods": {"on_each_member's_sign": {"agree": 6, "disagree": 1, "too_close_to_tell": 1}, "on_each_pair's_order": {"agree": 23, "disagree": 2, "too_close_to_tell": 3}}, "HSE06 against r²SCAN": {"on_each_member's_sign": {"agree": 8, "disagree": 0}, "on_each_pair's_order": {"agree": 23, "disagree": 0, "too_close_to_tell": 5}, "mean_difference": 0.251, "mean_absolute_difference_as_percent_of_the_mean_size": 36.3, "mean_absolute_difference_in_changes_between_members_as_percent_of_their_mean_size": 28.7}, "DD-PBE0 against r²SCAN": {"on_each_member's_sign": {"agree": 7, "disagree": 0, "too_close_to_tell": 1}, "on_each_pair's_order": {"agree": 23, "disagree": 0, "too_close_to_tell": 5}, "mean_difference": -0.0963, "mean_absolute_difference_as_percent_of_the_mean_size": 14.3, "mean_absolute_difference_in_changes_between_members_as_percent_of_their_mean_size": 28.9}, "HISS against r²SCAN": {"on_each_member's_sign": {"agree": 6, "disagree": 1, "too_close_to_tell": 1}, "on_each_pair's_order": {"agree": 23, "disagree": 2, "too_close_to_tell": 3}, "mean_difference": -0.385, "mean_absolute_difference_as_percent_of_the_mean_size": 55.7, "mean_absolute_difference_in_changes_between_members_as_percent_of_their_mean_size": 65.1}, "HSE06, relaxed against r²SCAN": {"on_each_member's_sign": {"agree": 8, "disagree": 0}, "on_each_pair's_order": {"agree": 24, "disagree": 0, "too_close_to_tell": 4}, "mean_difference": 0.197, "mean_absolute_difference_as_percent_of_the_mean_size": 28.6, "mean_absolute_difference_in_changes_between_members_as_percent_of_their_mean_size": 25.2}}}, {"quantity": "the formation energy at charge −2, in eV", "methods_and_checks": ["Plane-wave PAW DFT in our DFT code, in periodic amorphous cells of about 72 metal atoms that a learned potential quenched and r²SCAN relaxed. r²SCAN found the structures, and the hybrids are single points there. DD-PBE0 has 1/ε∞ of exact exchange, and HISS is a double range-separated hybrid. Each site is an O that was chosen beside its cell's widest void. \"HSE06, relaxed\" is no single point, but has each structure converged again in HSE06. At each charge DFT relaxed starting structures about the site. Where a first round of those gave a form of the wanted sort, with an even number of electrons, a learned potential proposed more. The lowest form of that sort was taken, which needn't be the lowest in the cell. Where hops were searched, it then settled, step by step, into any lower minimum that it reaches with its charge kept, either over less than 0.2 eV or, if that minimum is no hop away, by a way no higher than its lowest hop. The film wasn't annealed about it. The two added O stay bonded: as a molecule at 0, a superoxide at −1 and a peroxide at −2. Unlike other even forms, the molecule was relaxed with spin, as a triplet, and has to keep at least 1.4 of its spin of 2 on its own atoms. Two separate added O may lie lower, and so may the charge −4, as two oxide ions. The first starts lay within about 3.5 Å of the chosen O, and were followed wherever they relaxed to. No dispersion correction was added, which would lower a molecule's energy in the film. Its turning and rattling are treated as harmonic vibrations, which is crude in a wide void. A formation energy has the Fermi level at the same method's conduction edge, counts O from ½O₂ at rest, and has Kumagai and Oba's correction for a charge's images. A level (q/q′) is the Fermi level at which those charges' lowest forms tie. Unless they say otherwise, levels are counted from the same method's conduction edge in the perfect cell, with its atoms at rest, so a positive one is in the band. The valence edge is that cell's highest filled level, and a level under it means that the holes would rather be in the band. Two charges' forms may lie at different places, and what is calculated from both then includes the energy of that move. A site that has no such form, as one that traps nothing, has no value. At 30 sites of ten such defects in three compositions, r²SCAN's search was repeated with up to twice the starts and other random shakes. Of their 55 forms, 51 kept their energy within 0.05 eV. The other four differed by 0.3 to 0.5 eV (20 to 35% of r²SCAN's mean gap), two each way, so a search can miss a lower form. In cells four times as large, relaxed again in r²SCAN at the lower cutoff and with no new search, 55 formation energies moved by 0.13 eV, and 39 levels by 0.12 (root mean squares; both about 9% of that gap). Those of charged added O, of two holes and of two trapped electrons moved by up to 0.5. At the same structures, 16 r²SCAN levels differed in VASP by 0.04 eV, and 47 formation energies by 0.08 (root mean squares; 3 and 6% of that gap). From each method's conduction edge, 27 two-electron levels of added O, and of N, F or Cl in an O's place, lay on average 0.60 eV higher in r²SCAN than in the RPA with G₀W₀'s edge, and 0.42 higher in HSE06 (20 and 14% of G₀W₀'s gap). DD-PBE0's and HISS's differed from the RPA's by 2 and 4% of it (root mean squares). No energy or level of this defect in an amorphous film was compared with a measurement, so those and their trends with composition are unchecked. We found no sound measured energy of a peroxide of In, Ga or Zn. In crystals, the enthalpies of making Li₂O₂, SrO₂ and BaO₂ from their metals' oxides and O₂ were compared with measured ones, at 298 K and with r²SCAN's harmonic modes. HSE06's were too high by 0.29 eV for each added O (a root mean square; 49% of their size), which misses our bar of 0.2 eV, DD-PBE0's by 49%, HISS's by 41% and r²SCAN's by 27%. HSE06's changes between metals were off by 17% of the measured changes, within our bar of 50%. HSE06's gap of amorphous InGaZnO₄ is 21% under measured ones, and DD-PBE0's and HISS's are 8 to 9% over."], "members": [{"member": "cell 1, site 112", "r²SCAN": 0.73, "HSE06": 0.74, "DD-PBE0": 0.08, "HISS": -0.36, "HSE06, relaxed": 0.65}, {"member": "cell 2, site 149", "r²SCAN": 0.52, "HSE06": 0.54, "DD-PBE0": -0.13, "HISS": -0.64, "HSE06, relaxed": 0.45}, {"member": "cell 3, site 104", "r²SCAN": 0.66, "HSE06": 0.78, "DD-PBE0": 0.11, "HISS": -0.27, "HSE06, relaxed": 0.66}, {"member": "cell 4, site 83", "r²SCAN": 0.78, "HSE06": 1.03, "DD-PBE0": 0.37, "HISS": 0.08, "HSE06, relaxed": 0.96}, {"member": "cell 5, site 119", "r²SCAN": 0.85, "HSE06": 0.99, "DD-PBE0": 0.33, "HISS": 0.0, "HSE06, relaxed": 0.92}, {"member": "cell 6, site 107", "r²SCAN": 0.0, "HSE06": 0.08, "DD-PBE0": -0.6, "HISS": -1.1}, {"member": "cell 7, site 178", "r²SCAN": 0.87, "HSE06": 1.04, "DD-PBE0": 0.37, "HISS": -0.03, "HSE06, relaxed": 0.95}, {"member": "cell 8, site 117", "r²SCAN": 0.34, "HSE06": 0.45, "DD-PBE0": -0.22, "HISS": -0.64, "HSE06, relaxed": 0.37}], "agreement": {"margin": 0.05, "all methods": {"on_each_member's_sign": {"agree": 1, "disagree": 5, "too_close_to_tell": 2}, "on_each_pair's_order": {"agree": 22, "disagree": 3, "too_close_to_tell": 3}}, "HSE06 against r²SCAN": {"on_each_member's_sign": {"agree": 7, "disagree": 0, "too_close_to_tell": 1}, "on_each_pair's_order": {"agree": 23, "disagree": 0, "too_close_to_tell": 5}, "mean_difference": 0.113, "mean_absolute_difference_as_percent_of_the_mean_size": 18.9, "mean_absolute_difference_in_changes_between_members_as_percent_of_their_mean_size": 27.6}, "DD-PBE0 against r²SCAN": {"on_each_member's_sign": {"agree": 5, "disagree": 2, "too_close_to_tell": 1}, "on_each_pair's_order": {"agree": 23, "disagree": 0, "too_close_to_tell": 5}, "mean_difference": -0.555, "mean_absolute_difference_as_percent_of_the_mean_size": 93.5, "mean_absolute_difference_in_changes_between_members_as_percent_of_their_mean_size": 28.2}, "HISS against r²SCAN": {"on_each_member's_sign": {"agree": 1, "disagree": 4, "too_close_to_tell": 3}, "on_each_pair's_order": {"agree": 22, "disagree": 3, "too_close_to_tell": 3}, "mean_difference": -0.964, "mean_absolute_difference_as_percent_of_the_mean_size": 162.3, "mean_absolute_difference_in_changes_between_members_as_percent_of_their_mean_size": 53.6}, "HSE06, relaxed against r²SCAN": {"on_each_member's_sign": {"agree": 7, "disagree": 0}, "on_each_pair's_order": {"agree": 16, "disagree": 0, "too_close_to_tell": 5}, "mean_difference": 0.03, "mean_absolute_difference_as_percent_of_the_mean_size": 10.7, "mean_absolute_difference_in_changes_between_members_as_percent_of_their_mean_size": 48.5}}}]}